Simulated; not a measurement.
{"formula": "ScN", "space_group": "Fm-3m", "property": "point defect", "of": {"defect": "interstitial Sc"}, "method": {"name": "r²SCAN supercell at one k-point, searched from several starting structures in PBEsol, corrected for its size, and set against HSE06's band edges, with the energies of the states that are stable or nearly so from a larger supercell of 128 atoms", "program": "VASP 6.6.1, with our DFT code for the band edges and the permittivity, and pydefect 0.10.1 for the correction", "known_error": "This sort of defect wasn't checked systematically, but donors' levels deeper than 0.1 eV were 0.4 eV from measured ones on average, and anion vacancies' 0.6 eV; formation energies were 0.5 eV off for Schottky and Frenkel pairs, nearly all in halides, and a like calculation of neutral oxygen vacancies was 0.8 eV off; those tests had no larger supercell."}, "notes": ["Charges from +3 to +1 were calculated, in a supercell of 54 atoms whose images lie 9.5 Å apart. There, at one mean-value k-point, away from Γ, VASP relaxed four defect structures with PBEsol, and then, with r²SCAN, the best at each charge that the defect held. A relaxation stops, often at its first step in the second functional, once it is predicted to gain under 4 meV more in the first or 8 meV in the second, and that gain is counted. One that runs out of steps may have up to 50 meV left. The size correction (after Kumagai and Oba) uses a static permittivity of 50.", "N₂ is taken as no richer than at 1000 K and 1 bar, and all else is at 0 K.", "Only the nearest neighbours are listed, so longer bonds may be left out."], "caution": "Some of these results are doubtful; see the notes after them.", "values": {"host_band_gap_eV": 0.92, "stable_charges": [3, 2, 1, 0], "further_charges_may_be_stable": true, "transition_levels": [{"charges": "+3/+2", "above_valence_band_eV": 0.91, "below_conduction_band_eV": 0.01, "kind": "shallow donor"}, {"charges": "+2/+1", "above_valence_band_eV": 0.91, "below_conduction_band_eV": 0.01, "kind": "shallow donor"}, {"charges": "+1/0", "above_valence_band_eV": 0.92, "below_conduction_band_eV": 0.0, "kind": "shallow donor"}], "formation_energy_with_fermi_level_at_valence_band_top_eV": {"+3": 3.62, "+2": 4.52, "+1": 5.43, "0": 6.35}, "formation_energy_with_fermi_level_in_mid_gap_eV": 4.99, "growth_for_these_energies": {"favours_the_defect": "most", "chemical_potentials_from_elements_at_0_K_eV": {"Sc": -0.22}, "in_equilibrium_with": ["solid Sc₆N₅ from Alexandria"]}, "opposite_growth": {"chemical_potentials_from_elements_at_0_K_eV": {"Sc": -3.33}, "in_equilibrium_with": ["N₂ gas at 1000 K and 1 bar"], "adds_to_formation_energy_eV": 3.11}}, "structure": {"cell": {"a": 4.498}, "sites": [["Sc", "4a", 0, 0, 0], ["N", "4b", 0.5, 0.5, 0.5]], "relaxed_in": "r²SCAN", "starting_structure": "a measured one from the Crystallography Open Database"}, "ground_state": {"method": "r²SCAN", "program": "our DFT code", "energy_above_hull_meV_per_atom": 0, "magnetic_order": "none"}, "notes_on_the_results": {"notes": ["Aligned by the mean electrostatic potential, HSE06's valence-band top lies 0.38 eV below r²SCAN's, and its conduction-band bottom 0.22 eV above r²SCAN's, whose gap is 0.32 eV with the supercell's settings. Unless it is said below, a deep level stays put while those edges move, so its depth changes by that edge's shift.", "With r²SCAN, VASP also relaxed the states that are stable or nearly so in a larger supercell, of 128 atoms whose images lie 12.7 Å apart, and corrected them likewise. That changed their energies by −0.77 eV at +3. The results include those changes, while the structures and any other state's energy are the first cell's. Counting from the valence-band top, the first cell alone gave (+3/+2) shallow, about 0.012 eV from the conduction-band bottom by a hydrogen-like model; (+2/+1) shallow, under 0.01 eV from the conduction-band bottom by a hydrogen-like model; (+1/0) shallow, under 0.01 eV from the conduction-band bottom by a hydrogen-like model. A still larger cell might move the formation energy by up to as much again, either way.", "The level (+3/+2) is shallow: no deeper state of its electron was found by a search that began in PBEsol, and a hydrogen-like model with a calculated band mass of 0.25 free-electron masses binds it by roughly 0.012 eV. The level (+2/+1) is shallow: no deeper state of its electron was found by a search that began in PBEsol, and a hydrogen-like model with a calculated band mass of 0.25 free-electron masses binds it by under 0.01 eV. The level (+1/0) is shallow: no supercell had that charge, and a hydrogen-like model with a calculated band mass of 0.25 free-electron masses binds it by under 0.01 eV.", "At a charge of +3, it has 4 N at 1.99 Å and 4 Sc at 2.33 Å.", "From its element at 0 K, whatever else that would form, it costs 0.22 eV less.", "Where Sc has a partly filled d or f shell, its levels are less sure, since r²SCAN misplaces such a shell. No run was made at a charge of 0, so a deeper state there isn't ruled out. No run was made at a negative charge, since the search stops where PBEsol shows no level of the defect's own for more electrons, so such a state isn't ruled out.", "The remaining notes are on the crystal's structure and ground state.", "In r²SCAN, a gap as narrow as this crystal's is often half the real one, or less."]}, "run_times": {"this_property": ["Our DFT code, r²SCAN single point (2 atoms, 7×7×7 k-mesh): 4 s on 4 vCPUs (AMD EPYC).", "Our DFT code, HSE06 single point with band energies (2 atoms, 9×9×9 k-mesh, bands at 1 k-point): 7 s on 16 vCPUs (AMD EPYC).", "Our DFT code, r²SCAN single point with band energies (2 atoms, 9×9×9 k-mesh, bands at 4 k-points): 3 s on 4 vCPUs (AMD EPYC).", "Our DFT code, r²SCAN DFPT Γ-point phonons, permittivity and Born charges with their ground state (2 atoms, 10×10×10 k-mesh, 14×14×14 k-mesh for the density and further k-points of its own for the field's response): 13 s on 4 vCPUs (AMD EPYC).", "pydefect, finite-size charge corrections, 6 runs: 2 to 3 s each on 4 vCPUs, summing to 13 s.", "Its runs, timed or not, include those on the perfect crystal, and any on an element, but not those behind its hull of competing phases."]}}